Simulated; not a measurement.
{"formula": "GdAl2", "space_group": "Fd-3m", "property": "the elastic constants, and the bulk, shear and Young's moduli", "method": {"name": "small strains, starting from the crystal as relaxed in PBE+D3", "program": "our DFT code", "run_in": "PBE+D3", "as_run": ["Our DFT code strained the relaxed crystal, in PBE+D3."], "in_general": "The cell is strained slightly along each independent direction, its atoms are relaxed, and the elastic constants are read from the stresses, in the ground state's own method and magnetic order. The moduli are Hill's means for a dense polycrystal at 0 K. They say how a perfect crystal gives at first, and nothing of when it yields or breaks. Our DFT code, VASP or ABINIT gives the forces and stresses, and our own scripts fit the constants to them. Outside our DFT code they also relax the atoms, and they correct VASP's stress for its cutoff."}, "notes": ["Our DFT code strained the relaxed crystal, in PBE+D3."], "values": {"bulk_modulus_in_GPa": 82, "shear_modulus_in_GPa": 68, "Young's_modulus_in_GPa": 160}, "structure": {"origin_choice": 2, "cell": {"a": 7.803}, "sites": [["Gd", "8a", 0.125, 0.125, 0.125], ["Al", "16d", 0.5, 0.5, 0.5]], "relaxed_in": "PBE+D3", "starting_structure": "a calculated one from the Materials Project"}, "notes_on_the_results": {"notes": ["Elastic constants in GPa (atoms relaxed under strains of about 2%): C₁₁ = 178, C₁₂ = 34.4, C₄₄ = 65.5.", "A polycrystal, by Hill's mean: bulk modulus 82.3 GPa, shear modulus 67.9 GPa, Young's modulus 160 GPa, Poisson's ratio 0.18."]}, "run_times": {"this_calculation": ["Our DFT code, PBE+D3 relaxation in a fixed cell for the elastic constants, 3 runs (6 atoms, 12×12×12 k-mesh, spin-polarised): from 3 s (1 step) to 34 s (3 steps) on 16 vCPUs (AMD EPYC), summing to 66 s."]}}